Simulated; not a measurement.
{"formula": "Co3Si", "space_group": "P6_3/mmc", "property": "plasma frequency and Fermi velocity", "method": {"name": "r²SCAN", "program": "The DFT code and BoltzTraP2 26.3.1", "known_error": "In our tests on 28 metals, its plasma frequencies missed the measured ones by 13% in the median and were mostly too high, most of all in the magnets Fe and FeSn, at 1.7 and 2.6 times the measured."}, "notes": ["BoltzTraP2 interpolated the bands from 1275 irreducible k-points. The sums over the Fermi surface are at 300 K, without spin–orbit coupling. The plasma frequency is Drude's, unscreened. All electrons are taken to have one mean free path λ, which isn't calculated. Correlations that make electrons heavier are left out.", "These are the figures of the magnetic order that is given, and can change much with that order.", "The remaining notes are on the crystal's structure and ground state.", "A real form can lie above another if it is made at high pressure or temperature. DFT can also misrank two forms, as r²SCAN puts rutile above anatase, and hcp Co above bcc.", "r²SCAN puts the magnetic metals Cr, Fe and Co too low in energy beside many of their compounds, so one that has been made can seem unstable, most of all where that element is among its competing phases.", "r²SCAN can give a metal moments that are too large, or that the real one lacks, and can choose the wrong order."], "values": {"plasma_frequency_eV": 4.81, "rms_fermi_velocity_1e5_m_per_s": 4.3, "resistivity_times_mean_free_path_1e-16_ohm_m2": 11.7, "lowest_plasma_frequency_eV": 4.06, "highest_plasma_frequency_eV": 6.03, "resistivity_times_mean_free_path_along_best_axis_1e-16_ohm_m2": 8.14, "resistivity_times_mean_free_path_along_worst_axis_1e-16_ohm_m2": 14.9, "spin_polarisation_of_current_percent": 72}, "structure": {"cell": {"a": 4.91, "c": 4.058}, "sites": [["Co", "6h", 0.8311, 0.6622, 0.25], ["Si", "2c", "1/3", "2/3", 0.25]], "relaxed_in": "r²SCAN", "starting_structure": "a calculated one from the Materials Project"}, "ground_state": {"method": "r²SCAN", "program": "dft", "energy_above_hull_meV_per_atom": 96, "magnetic_order": "ferromagnetic"}, "notes_on_the_results": {"notes": ["The plasma frequency is 4.06 eV in the ab plane and 6.03 along c, with a root mean square of 4.81.", "The resistivity times λ is 14.9 × 10⁻¹⁶ Ω m² in the ab plane and 8.14 along c, with a harmonic mean of 11.7.", "The mean plasma frequency is 4.46 eV for the majority spin and 1.79 eV for the minority spin, which add in squares. In these sums the two spins have 0.21 and 0.30 states per eV and atom, with root-mean-square velocities of 6.19 and 2.09 × 10⁵ m/s. With one relaxation time, the current's spin polarisation is 72%, in favour of the majority spin.", "The remaining notes are on the crystal's structure and ground state.", "The crystal lies 96 meV per atom above another structure of this formula, one built by analogy with a form of Fe₃Si, in space group Fm-3m."]}, "run_times": {"this_property": ["r²SCAN single point with band energies, 9 runs (8 atoms, 1,200 k-points, spin-polarised): from 13 s (bands at 216 k-points) to 42 s (bands at 425 k-points) on 16 vCPUs, summing to 4.2 min.", "BoltzTraP2, band interpolation and Boltzmann transport, 4 runs (8 atoms, 15 bands): from 32 s (216 irreducible k-points) to 46 s (1,275 irreducible k-points) on 4 vCPUs (Intel Xeon), summing to 2.5 min.", "Together these used 76 vCPU-minutes."]}}